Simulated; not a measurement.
{"property": "capture of carriers at a defect's level", "host": "β-Si₃N₄", "formula": "Si3N4", "space_group": "P6_3/m", "defect": "C on a site of Si next to a vacancy of N", "symbol": "C_Si–v_N", "level": "(+3/+2)", "lies_on": "site 1 of N's 2 kinds (3 Si at a mean 1.73 Å in the crystal)", "series": ["Capture at the levels of C_Si–v_N in β-Si₃N₄", "Capture at the (+3/+2) level of C_Si in β-Si₃N₄, alone and with a neighbouring defect", "Capture at the (+3/+2) level of v_N in β-Si₃N₄, alone and with a neighbouring defect"], "method": "Every value is calculated by DFT, and not measured, in our plane-wave PAW DFT code. Each is under its method's name: the screened hybrid HSE06; DD-r²SCAN, which is r²SCAN with a share of 1/ε∞ = 0.248 of unscreened exact exchange; the middle-range hybrid HISS; or plain r²SCAN, whose gap is too narrow. The cell has 168 sites, on r²SCAN's lattice, with one mean-value k-point and smooth cutoffs centred on 480 eV (HSE06 and HISS) and 510 eV (DD-r²SCAN and r²SCAN). Each charge's start came from a search of many sites, shapes and spins in r²SCAN and HSE06, on an earlier build. HSE06 relaxed those starts. To find two states that a downhill path joins, one charge's structure is then given the other charge and relaxed. Each method relaxed both states at those spins, and followed each along the line through the minima, with closed shells kept unpolarised. Lower electronic states were searched for at both minima's structures, and not at the other points. The points take a looser SCF tolerance than the default, which moved a test's energy by under 0.2 meV. Where the carrier leaves its orbital on the defect, the difference of the two curves is extended as a straight line. Levels have Kumagai and Oba's correction (Phys. Rev. B 89, 195205), and count from that method's own band edges. The ions beyond the cell are added, as a second vibration that a point charge displaces, to the relaxation energies, Huang–Rhys factors, light, barriers and cross-sections. Cross-sections follow Alkauskas, Yan and Van de Walle (Phys. Rev. B 90, 075202), on each method's anharmonic curves. All take HSE06's electron–phonon coupling with the bands within 26 meV of the edge, uncorrected for the cell's charge, and a point charge's Sommerfeld factor at HSE06's harmonic mean mass. That analysis is by our own code. There is no spin–orbit coupling, dispersion term, vibrational entropy or narrowing of the gap by vibrations.", "lab_check": {"result": "This kind missed most of the marks that were set before it was compared with measurements. Only its levels passed. The figures are HSE06's, mostly for Si, Ge and GaN, and no gate oxide or silicon nitride was checked.", "levels": "Passed in HSE06 and DD-r²SCAN, and missed in the other two. 55 of 57 were found, and missed by 0.13 eV on average (10% of the gap), and by up to 0.67. DD-r²SCAN's missed by 0.13, HISS's by 0.18 and r²SCAN's by 0.28. Differences within a host missed by 0.14 eV, which is 90% of their mean size, though those over 0.2 eV had the right sign in 93% of pairs. The only three in oxides (Ga₂O₃ and ZnO) were all about 0.4 eV too shallow (34 to 71% of their depth). HSE06's gaps of GaN and AlN are 8% too narrow, and the other hybrids' 5 to 16% too wide. Oxides' gaps may be further off.", "relaxation_energies": "Missed. 20 were too large by 0.17 eV on average (53% of the measured mean), as an offset and not a factor, and the other hybrids' were larger still. In GaN about 0.07 eV of that comes from how the measured ones are defined. Changes within a host were good to 28%, and those over 0.1 eV had the right sign in 96% of pairs. Ten phonon energies were 37% too low, largely as they leave out the ions beyond the cell.", "light": "Missed. All 16 energies were too low, by 0.45 eV on average (17%; DD-r²SCAN's missed by 12% and HISS's by 11%) and by up to 1.3 in ZnO, though changes over 0.2 eV within a host all had the right sign. Ten widths in GaN were within 11% on average, but their order was unreliable.", "cross_sections": "Missed badly. 30 of 44 got a value. The 16 that release under three times their relaxation energy were off by a median factor of 10, and by up to 10⁵. The other 14 were off by a median factor of about 6,000, and by up to 10¹⁰ or more, nearly all too low, as were all 7 at attractive centres.", "barriers": "Missed. The cross-sections' own had a value for only 11, which missed by 0.02 eV on average, or as much as their size. Of the 16 classical barriers on the curves, 8 were under 0.1 eV, and the rest were 0.12 to 2.3 eV. So a high barrier or a small cross-section here doesn't show that the real capture is slow."}, "known_error": "A random sample, of 69 levels of 25 defects, was repeated in HSE06 in a cell about twice as large, at one k-point. In gaps over 2 eV the levels moved by 0.3% of the gap on average, the relaxation energies by 1.5% of their mean and the barriers by 5% of theirs. In narrower gaps those were 1.3%, 7% and 27%, the last mostly in a few cases. Cross-sections typically moved under twofold, but at worst by over 10⁵ (in Ge). By the later, fuller set of those repeats, about one in nine distances between the minima, and one in seven Huang–Rhys factors, moved by 10% or more. Searching 26 crossings in all coordinates changed their barriers by about 20% of their mean, and lowered 5 by over 0.1 eV. In a small cell, VASP's HSE06 repeated 172 sums of the two relaxation energies to 0.3% of their mean in the wider gaps, and to 0.5% in the narrower. In one more it ended in another electronic state, and was 55% higher. A barrier that rests on an extended curve is rough. Searching 61 defects again, with three times the random moves, found a lower state at 7 of their 183 stable charges (4%).", "definitions": "Q is the mass-weighted distance along the straight line from the higher charge's minimum (x = 0) to the lower's (x = 1). A charge's relaxation energy is its energy at the other's structure above its own minimum. Its phonon energy is from the cell's curvature along Q about that minimum, and its Huang–Rhys factor counts the phonons in its relaxation. A barrier on the curves is the least classical energy at which the two states meet, with the carrier at its band's edge. Tunnelling or a crossing off the line can make a real activation energy far lower, and a repulsive centre's field adds to it. Marcus's is (released − λ)²/4λ, for the mean relaxation energy λ, where the two are within twofold. A capture is inverted if it releases more than the final charge's relaxation energy. Light's energies are vertical ones, between the level and that band's edge. They're given where they lie in the gap and both charges keep the carrier on the defect, and don't show that it glows. A width is at half height, for a Gaussian. It takes one vibration along the line for all those in the cell, and so is narrower than they would give wherever soft and stiff ones both take part. A cross-section is for direct capture by many phonons alone, into one final structure, and is the coefficient over √(3kT/m), with the density-of-states mass. It leaves out capture through excited or hydrogen-like states, other vibrations, Auger capture and light, so a real one can be far larger. The carrier is taken to be in its band, though many oxides trap holes by themselves. A host's atom between the sites, with an empty site beside it, has sometimes just swung aside by about 1 Å, with its bonds whole. A small v is a vacancy.", "notes_with_values_in_HSE06_unless_they_name_another_method": ["Some of these results are doubtful; see the notes after them."], "band_gap_eV": {"HSE06": 5.77, "DD-r²SCAN": 6.95, "HISS": 6.62, "r²SCAN": 4.99}, "level_above_valence_band_eV": {"HSE06": 1.24, "DD-r²SCAN": 1.74, "HISS": 1.8, "r²SCAN": 0.47}, "distance_between_the_minima_u½Å": {"HSE06": 4.23, "DD-r²SCAN": 3.98, "HISS": 3.98, "r²SCAN": 4.13}, "longest_move_of_an_atom_Å": {"HSE06": 0.54, "DD-r²SCAN": 0.51, "HISS": 0.5, "r²SCAN": 0.53}, "part_of_each_relaxation_energy_from_ions_beyond_the_cell_eV": 0.21, "states": [{"charge": 3, "net_spin_μB": 0, "structure_in_HSE06": "One C lies 0.68 Å from a 4-fold site of Si, with 3 N at 1.37 to 1.39 Å. A 3-fold site of N is empty, 2.40 Å from the C.", "relaxation_is_a_rough_one_from_an_extended_curve_in": "r²SCAN", "relaxation_energy_eV": {"HSE06": 1.97, "DD-r²SCAN": 2.01, "HISS": 2.11, "r²SCAN": 1.8}, "phonon_energy_meV": {"HSE06": 28, "DD-r²SCAN": 30, "HISS": 30, "r²SCAN": 28}, "Huang_Rhys_factor": {"HSE06": 65.0, "DD-r²SCAN": 63.0, "HISS": 65.0, "r²SCAN": 59.0}}, {"charge": 2, "net_spin_μB": 1, "structure_in_HSE06": "One C lies 0.68 Å from a 4-fold site of Si, with 3 N at 1.37 to 1.39 Å. A 3-fold site of N is empty, 2.40 Å from the C.", "relaxation_energy_eV": {"HSE06": 1.92, "DD-r²SCAN": 1.96, "HISS": 1.9, "r²SCAN": 1.93}, "phonon_energy_meV": {"HSE06": 37, "DD-r²SCAN": 38, "HISS": 38, "r²SCAN": 36}, "Huang_Rhys_factor": {"HSE06": 48.0, "DD-r²SCAN": 48.0, "HISS": 46.0, "r²SCAN": 49.0}}], "electron_capture": {"reaction": "C_Si–v_N(+3) + e⁻ → C_Si–v_N(+2)", "centre": "attractive", "energy_released_eV": {"HSE06": 4.53, "DD-r²SCAN": 5.22, "HISS": 4.82, "r²SCAN": 4.51}, "barrier_rests_on_an_extended_curve_in": "HSE06, DD-r²SCAN, HISS and r²SCAN", "barrier_on_the_curves_eV": {"HSE06": "0.5 to 0.9, by where the extension begins", "r²SCAN": "0.5 to over 2.5, by where the extension begins"}, "Marcus's_barrier_eV": {"HSE06": 0.86, "DD-r²SCAN": 1.31, "HISS": 0.99, "r²SCAN": 0.94}, "emitted_light_eV": {"HSE06": 2.6, "DD-r²SCAN": 3.25, "HISS": 2.92, "r²SCAN": 2.59}, "doubts_on_the_cross_section": "The coupling along the line is very weak, as it is where symmetry forbids it, so other vibrations, or a band just past the edge, may carry the capture. An attractive centre often captures much faster through its hydrogen-like states.", "direct_multiphonon_cross_section_at_300_K_cm²": {"DD-r²SCAN": "under 1e-24", "HISS": 2.5e-23}, "in_HSE06": {"coupling_eV_per_u½Å": 0.0032, "coupling_taken_at": "C_Si–v_N(+2)", "Sommerfeld_factor_at_300_K": 43.0}}, "hole_capture": {"reaction": "C_Si–v_N(+2) + h⁺ → C_Si–v_N(+3)", "centre": "repulsive", "energy_released_eV": {"HSE06": 1.24, "DD-r²SCAN": 1.74, "HISS": 1.8, "r²SCAN": 0.47}, "barrier_on_the_curves_eV": {"HSE06": 0.09, "DD-r²SCAN": 0.01, "HISS": 0.01}, "Marcus's_barrier_eV": {"HSE06": 0.06, "DD-r²SCAN": 0.01, "HISS": 0.0, "r²SCAN": 0.26}, "absorbed_light_that_frees_the_carrier_eV": {"HSE06": 3.16, "DD-r²SCAN": 3.7, "HISS": 3.7, "r²SCAN": 2.4}, "doubts_on_the_cross_section": "In HSE06 the curves cross close to the minimum at which the coupling was taken, where a coupling that is linear in the move vanishes, so the cross-section may be off tenfold or more, mostly by being too small. A point charge overstates the repulsion of so heavy or weakly screened a carrier.", "direct_multiphonon_cross_section_at_300_K_cm²": {"HSE06": 8.8e-24, "r²SCAN": "under 1e-24"}, "in_HSE06": {"coupling_eV_per_u½Å": 0.029, "coupling_taken_at": "C_Si–v_N(+2)", "Sommerfeld_factor_at_300_K": 2.1e-07, "coefficient_at_300_K_cm³_per_s": 1e-16, "cross_section_cm²": {"150 K": "under 1e-24", "450 K": 1.5e-22}, "its_activation_energy_near_300_K_eV": 0.2}}, "agreement_between_methods": {"the_level_lies": {"in the gap's lower half": "HSE06, DD-r²SCAN, HISS and r²SCAN"}, "the_lower_barrier_on_the_curves_is": {"the hole's": "DD-r²SCAN and HISS"}, "the_electron's_capture_is": {"inverted": "HSE06, DD-r²SCAN, HISS and r²SCAN"}, "the_hole's_capture_is": {"not inverted": "HSE06, DD-r²SCAN, HISS and r²SCAN"}, "range_of_λ_among_the_hybrids_as_percent_of_its_mean": 3}, "atoms_in_HSE06": {"orbital_that_takes_the_carrier": "By Löwdin's projections at x = 0.4 and one k-point, which can make like atoms differ, it has 30% on Si1 (mostly p), 29% on Si2 (mostly p) and 6% on N4 (mostly p), and 4% on the half of the atoms that is furthest from the defect.", "bonds_and_near_distances_that_change_most_Å_from_+3_to_+2": ["Si2–Si1 4.195 → 3.226", "Si2–C1 4.232 → 3.796", "Si1–C1 4.133 → 3.706", "N5–Si2 1.652 → 1.701", "N7–Si1 1.658 → 1.698", "N6–Si1 1.658 → 1.699", "N9–Si2 1.658 → 1.696", "N8–Si2 1.658 → 1.695", "N4–Si1 1.653 → 1.687"], "shortest_distances_between_a_vacancy's_neighbours_Å": ["Si–Si 4.20 → 3.23 (3.00 in the perfect crystal)", "Si–C 4.13 → 3.71 (3.00 in the perfect crystal)", "Si–C 4.23 → 3.80 (3.00 in the perfect crystal)"], "columns": "atom | place at x = 0, in Å from the defect's middle | move to x = 1, in Å | moments at x = 0 and 1, in μB | Bader charges likewise", "nearest_atoms": ["C1 | -0.09 -1.20 0.00 | 0.00 0.00 0.00 | 0.00 0.01 | 1.44 1.43", "N1 | 1.28 -1.26 0.00 | 0.00 0.00 0.00 | 0.00 0.01 | -1.83 -1.84", "N2 | -0.77 -1.17 -1.21 | 0.00 0.00 0.00 | 0.00 0.00 | -1.81 -1.81", "N3 | -0.77 -1.17 1.21 | 0.00 0.00 0.00 | 0.00 0.00 | -1.81 -1.81", "Si1 | 2.30 2.17 -0.01 | -0.50 -0.18 0.00 | 0.00 0.28 | 3.09 2.72", "Si2 | -1.86 2.64 0.00 | 0.47 -0.28 0.00 | 0.00 0.28 | 3.09 2.73", "N4 | 1.54 3.64 -0.01 | -0.03 0.01 0.00 | 0.00 0.08 | -2.37 -2.38", "N5 | -2.75 1.25 0.00 | 0.10 -0.04 0.00 | 0.00 0.04 | -2.37 -2.37", "N6 | 2.59 1.46 1.46 | -0.09 -0.03 -0.03 | 0.00 0.03 | -2.38 -2.38", "N7 | 2.59 1.46 -1.47 | -0.09 -0.03 0.03 | 0.00 0.03 | -2.38 -2.38", "N8 | -1.39 3.24 -1.47 | 0.05 -0.02 0.01 | 0.00 0.04 | -2.38 -2.38", "N9 | -1.39 3.24 1.47 | 0.06 -0.02 -0.01 | 0.00 0.04 | -2.38 -2.38"]}, "curves_in_HSE06": {"columns": "x | Q in u½Å | the cell's energy in eV above its own minimum, of C_Si–v_N(+3) | of C_Si–v_N(+2). Brackets mark a point that the curve leaves out, as one charge's electrons are changing their state there or before it, and a dash one that wasn't obtained.", "points": ["-1.16 | -4.91 | 2.623 | –", "-0.88 | -3.72 | 1.426 | –", "-0.59 | -2.51 | 0.618 | (2.034)", "-0.29 | -1.22 | 0.141 | (1.904)", "0.00 | 0.00 | 0.000 | (1.716)", "0.20 | 0.85 | 0.066 | 1.399", "0.40 | 1.69 | 0.268 | 0.878", "0.60 | 2.54 | 0.615 | 0.420", "0.80 | 3.38 | 1.115 | 0.111", "1.00 | 4.23 | 1.760 | 0.000", "1.23 | 5.19 | (2.577) | 0.157", "1.44 | 6.10 | (3.158) | 0.600", "1.68 | 7.10 | – | (1.133)", "2.23 | 9.45 | – | (4.210)"]}, "host_crystal": {"primitive_cell_Å": ["0.0000 0.0000 -2.9061", "3.8027 -6.5865 0.0000", "-7.6055 0.0000 0.0000"], "supercell_matrix": [[0, 2, 1], [0, 1, -1], [-4, -1, 0]], "nearest_image_Å": 13.2, "means_over_directions_in_r²SCAN": {"optical_permittivity": 4.02, "static_permittivity": 7.75, "mean_longitudinal_optical_phonon_meV": 130}, "masses_of_one_band_and_valley_in_HSE06": {"electron": {"density_of_states": 0.71, "harmonic_mean": 0.47}, "hole": {"density_of_states": 1.0, "harmonic_mean": 0.96}}}, "notes_on_the_results": {"notes_with_values_in_HSE06_unless_they_name_another_method": ["C_Si–v_N(+2) is never the lowest charge (a negative U), by at least 0.44 eV: +3 and +1 are equal at 0.80 eV from the valence band's edge.", "In HSE06, DD-r²SCAN, HISS and r²SCAN the carrier changes its orbital on the defect between the minima. The curves keep to one orbital, so barriers beyond that change are less sure.", "In r²SCAN the range of the electron's barrier includes an extension from a point at which two orbitals seem to mix, which tends to be too high."]}, "run_times": ["HSE06 relaxation and search for lower electronic states in our DFT code, 3 runs (167 atoms): 17 to 25 s each on one H100.", "HSE06 in our DFT code: both charges' relaxations, the points of both curves, and the searches for lower electronic states (167 atoms): 127 s on one H100.", "HSE06 relaxation of the perfect supercell, and band edges in the primitive cell, in our DFT code (168 atoms): 27 s on one H200.", "HSE06 electron–phonon couplings with the band edges in our DFT code (167 atoms): 94 s on one H100.", "DD-r²SCAN in our DFT code: both charges' relaxations, the points of both curves, and the searches for lower electronic states (167 atoms): 164 s on one H100.", "DD-r²SCAN relaxation of the perfect supercell, and band edges in the primitive cell, in our DFT code (168 atoms): 17 s on one H200.", "HISS in our DFT code: both charges' relaxations, the points of both curves, and the searches for lower electronic states (167 atoms): 162 s on one H100.", "HISS relaxation of the perfect supercell, and band edges in the primitive cell, in our DFT code (168 atoms): 37 s on one H200.", "r²SCAN in our DFT code: both charges' relaxations, the points of both curves, and the searches for lower electronic states (167 atoms): 624 s on 32 vCPUs (AMD EPYC 9755).", "r²SCAN relaxation of the perfect supercell, and band edges in the primitive cell, in our DFT code (168 atoms): 12 s on 32 vCPUs (AMD EPYC)."]}